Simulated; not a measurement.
{"formula": "Pb3SnTe4", "space_group": "P4/mmm", "property": "orbital make-up of the electronic states", "method": {"name": "r²SCAN+rVV10, with Löwdin's projections of the states", "program": "our DFT code", "known_error": "In our tests on 61 crystals, our DFT code and VASP agreed within 0.05 eV on a centre and 1 point on a share nine times in ten, but another choice of orbitals often changes a share by 10 to 60% of itself, and typically moves a centre by 0.1 eV, or by 0.3 for an early metal's d and 0.7 for a metal's p."}, "notes": ["Our DFT code projects the states on free atoms' orbitals, made orthogonal by Löwdin's method, and our own script averages over energy, so counts and shares are approximate.", "A shell's centre is the mean energy of the middle 80% of its filled states, over all its element's atoms, and its marks are the means around their 10% and 90% points. Its count includes its share of the bonds, so a formally empty shell has one too.", "Energies are from the valence-band top, and states are counted down to −17 eV. A shell may have gaps between its marks, so its centre is a mean and needn't be a level. Weight in a distant band can pull a mark far out, and the centre too.", "The shares of the highest filled and the lowest empty state are means over any states that are degenerate with them. Those within 0.3 eV can differ, since a flatter band nearby can outweigh that state.", "The rest of the states lies in shells that aren't named, such as most elements' outer s, or in no orbital, as between the atoms.", "These states are calculated without spin–orbit coupling, which would split Pb 6p, Sn 5p and Te 5p, and could mix or swap the make-up of the band edges.", "The remaining notes are on the crystal's structure and ground state.", "Without spin–orbit coupling, the gap in r²SCAN+rVV10 of a compound of Pb, Bi or Po can be far wider than the real one, as it is in PbTe and Bi₂Te₃.", "With spin–orbit coupling a gap in r²SCAN+rVV10 is usually too narrow, so it needn't be nearer the real one than the gap without."], "structure": {"cell": {"a": 4.563, "c": 12.904}, "sites": [["Pb", "1a", 0, 0, 0], ["Pb", "2h", 0.5, 0.5, 0.2508], ["Sn", "1b", 0, 0, 0.5], ["Te", "1c", 0.5, 0.5, 0], ["Te", "1d", 0.5, 0.5, 0.5], ["Te", "2g", 0, 0, 0.2534]], "relaxed_in": "r²SCAN+rVV10", "starting_structure": "a calculated one from the Materials Project"}, "values": {"filled_shells": {"Pb 6s": {"electrons_per_atom": 1.9, "centre_eV": -8.07, "lower_mark_eV": -10.6, "upper_mark_eV": -2.6}, "Pb 6p": {"electrons_per_atom": 1.8, "centre_eV": null, "lower_mark_eV": null, "upper_mark_eV": -1.6}, "Sn 5s": {"electrons_per_atom": 1.9, "centre_eV": -6.32, "lower_mark_eV": -9.1, "upper_mark_eV": -1.1}, "Sn 5p": {"electrons_per_atom": 1.9, "centre_eV": null, "lower_mark_eV": null, "upper_mark_eV": -1.5}, "Te 5s": {"electrons_per_atom": 1.8, "centre_eV": -11.24, "lower_mark_eV": -12.2, "upper_mark_eV": -7.8}, "Te 5p": {"electrons_per_atom": 4.4, "centre_eV": -2.6, "lower_mark_eV": -5.8, "upper_mark_eV": -1.1}}, "shares_within_0.3_eV_of_the_valence_band_top_percent": {"Te 5p": 56, "Sn 5s": 22, "Pb 6p": 8, "Sn 5p": 5, "Pb 6s": 5, "Te 5s": 1, "the rest": 2}, "shares_within_0.3_eV_of_the_conduction_band_bottom_percent": {"Pb 6p": 43, "Sn 5p": 31, "Te 5s": 16, "Te 5p": 5, "the rest": 4}, "shares_of_the_highest_filled_state_percent": {"Te 5p": 62, "Sn 5s": 25, "Pb 6s": 7, "Pb 6p": 3, "the rest": 3}, "shares_of_the_lowest_empty_state_percent": {"Pb 6p": 43, "Sn 5p": 30, "Te 5s": 22, "the rest": 4}}, "ground_state": {"method": "r²SCAN+rVV10", "program": "our DFT code", "energy_above_hull_meV_per_atom": 5, "magnetic_order": "none"}, "notes_on_the_results": {"notes": ["Part of Pb 6p lies far down, among the s bands, which pull its lower mark down to −10.9 eV, and can pull its centre too, which comes out at −3.84 eV, so neither is given as a value.", "Part of Sn 5p lies far down, among the s bands, which pull its lower mark down to −10.2 eV, and can pull its centre too, which comes out at −3.69 eV, so neither is given as a value."]}, "run_times": {"this_property": ["Our DFT code, r²SCAN+rVV10 single point with density of states (8 atoms, 147 k-points, 720-point k-mesh for the density of states): 14 s on 16 vCPUs (AMD EPYC)."]}}